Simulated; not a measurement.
{"formula": "Nd4Ni3O8", "space_group": "I4/mmm", "property": "refractive index and optical absorption", "method": {"name": "r²SCAN+U by independent particles, moved to HSE06's gap, without excitons, local fields, phonons or spin–orbit coupling", "program": "our DFT code", "known_error": "We have no test on magnets or with 4f electrons held in the core, and in our tests on 54 other crystals with direct gaps over 1.2 eV, it missed the refractive index measured below the gap by 3% on average."}, "notes": ["In a magnet one shift for all transitions is crude, and those within an ion's own shell, which colour many such crystals, are missing. The 4f electrons of Nd are held in the core, so every transition from or to them is missing, and the real crystal can absorb light below these onsets.", "The onsets share the error of HSE06's gap. In our tests on 44 magnetic insulators of 3d metals, HSE06 missed the measured gap, mostly an edge of absorption, by 0.7 eV on average, and was usually too wide.", "The remaining notes are on the crystal's structure and ground state.", "Nd is calculated as trivalent, with its 4f electrons held in the core, so their moment and levels are left out. Its PAW file is pslibrary's, regenerated with an added f projector that was set by agreement with VASP.", "In our tests on oxides, the gap in r²SCAN with a U missed measured ones by 0.5 eV on average, and was about as often too wide as too narrow.", "r²SCAN+U can choose the wrong magnetic order, or give one to a crystal that really has none."], "caution": "The crystal's structure or ground state is in some doubt; see the notes after the results.", "values": {"refractive_index_at_long_wavelengths": 2.44, "electronic_permittivity": 6.02, "refractive_index_at_589_nm": 1.79, "refractive_index_at_589_nm_by_polarisation": {"across c": 2.66, "along c": 0.05}, "birefringence_at_long_wavelengths": 0.451, "birefringence_at_589_nm": 2.617, "abbe_number": null, "onset_of_direct_absorption_at_1_per_μm_eV": 1.84, "onset_above_band_gap_eV": 0.34, "onset_of_direct_absorption_at_10_per_μm_eV": 1.84, "direct_absorption_at_589_nm_per_μm": null, "efficiency_of_an_ideal_solar_cell_0.5_μm_thick_by_direct_absorption_percent": 20.1}, "structure": {"cell": {"a": 3.981, "c": 25.025}, "sites": [["Nd", "4e", 0, 0, 0.2987], ["Nd", "4e", 0, 0, 0.4337], ["Ni", "2a", 0, 0, 0], ["Ni", "4e", 0, 0, 0.1192], ["O", "4c", 0, 0.5, 0], ["O", "4d", 0, 0.5, 0.25], ["O", "8g", 0, 0.5, 0.1255]], "relaxed_in": "r²SCAN+U (U = 2.4 eV on Ni)", "starting_structure": "a measured one from the Crystallography Open Database"}, "ground_state": {"method": "r²SCAN+U", "program": "our DFT code", "energy_above_hull_meV_per_atom": 134, "magnetic_order_without_4f_moments": "antiferromagnetic"}, "notes_on_the_results": {"notes": ["Every transition is moved up by 0.56 eV, which makes the least direct gap 1.84 eV, as in HSE06. The band gap in HSE06 is 1.50 eV, and without phonons nothing is absorbed between the two.", "The transition across r²SCAN+U's least direct gap is weak: its Kane energy 2|p|²/m is 0.55 eV, as a mean over polarisations (0.00 across c and 1.7 along c). No transition at that point up to 3.0 eV higher has a mean Kane energy of 1 eV. But absorption is strong just above that gap, so the transition across the least direct gap doesn't describe the edge.", "Some polarisation reaches 1 per μm at 1.84 eV, and at 2.08 eV all of them do, a spread of 0.24 eV. By axis, it is first reached at 2.08 eV across c and 1.84 eV along c.", "Up to 9 eV, the mean ε₂, smoothed, has peaks of 10 at 1.9 eV, 1.6 at 2.7 eV and 3.6 at 5.0 eV.", "Light of 589 nm lies above the direct gap, so the index there is the real part of a complex one, which we haven't tested and which can change fast with the wavelength. The mean index doesn't rise from 656 nm to 486, where it is 4.20 and 2.34, so it has no Abbe number.", "The mean indices, the absorption, its onsets and the efficiency are from n and k averaged over the three principal polarisations, whose permittivities are the eigenvalues of the complex tensor. The electronic permittivity is the mean of those eigenvalues in the static limit, and so needn't be the mean index squared. At 589 nm the three polarisations have indices of 0.05, 2.66 and 2.66, and coefficients 4πk/λ of 63, 2.5 and 2.7 per μm. Where the polarisations differ much, a real film or powder can be far from their mean, depending on its grains' size and orientation. For the first polarisation, ε₁ is negative, and a flat face would reflect 98% of the light, so the coefficient says how fast light dies away inside the crystal, and not how much of a beam is absorbed. No mean absorption is given at that wavelength, since at least one polarisation both absorbs and has a negative ε₁, with a reflectance of over 90%, so its coefficient is no fair measure of its absorption. Strong transitions at lower photon energies push at least one polarisation's ε₁ near or below zero there. Local fields and those transitions' lifetimes would move and weaken that resonance, so the values at this wavelength are only rough.", "Sunlight (AM1.5G) offers 29.1 mA/cm² above the band gap of 1.50 eV, of which a film 500 nm thick on a mirror, with no reflection at its front, absorbs 18.3 by direct transitions. With only the radiative loss of a perfect absorber with that gap, a film's efficiency would be 20.1%. With so indirect a gap a real film also absorbs with a phonon's help, as silicon does, and could be far more efficient.", "At photon energies where a polarisation has a negative ε₁ and an ε₂ under 0.05, it reflects light and hardly absorbs it, so its k counts as zero in the absorption, the onsets and the efficiency.", "The remaining notes are on the crystal's structure and ground state.", "The lowest calculated mixture of competing phases rests on the fitted energy of Ni, with which that metal's compounds are usually off by 0.1 eV for each of its atoms, and seldom by over 0.3. Alloys and other metal-rich compounds of Ni are left out in r²SCAN+U, and one of them might lower the mixture."]}, "run_times": {"this_property": ["Our DFT code, HSE06 single point with band energies (30 atoms, 20 k-points, bands at 4 k-points, spin-polarised): 16 min on 16 vCPUs (AMD EPYC).", "Our DFT code, PBEsol+U single point (30 atoms, 9 k-points, spin-polarised): 2.2 min on 4 vCPUs (AMD EPYC).", "Our DFT code, HSE06 single point (30 atoms, 20 k-points, spin-polarised): 6.8 min on 16 vCPUs (AMD EPYC).", "Our DFT code, r²SCAN+U single point with independent-particle optics, 2 runs (30 atoms, 100 k-points, spin-polarised): 88 s (1 k-point for the optics, 108 empty bands) and 63 min (157 empty bands) on 16 vCPUs (AMD EPYC).", "Together these used 23 vCPU-hours."]}}